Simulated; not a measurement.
{"formula": "MgSi", "space_group": "P2_1/m", "property": "electric field gradients and quadrupole couplings", "method": {"name": "r²SCAN", "program": "dft", "known_error": "In our tests on 74 crystals, 83 quadrupole couplings of various elements lay typically 10% from the measured ones, and within 25% four times in five, though small ones can be far off."}, "notes": ["The gradients are for atoms at rest. Vzz is the tensor's principal value of largest size. A coupling is the size of eQVzz/h, for the isotope's tabulated quadrupole moment Q (Stone, IAEA, INDC(NDS)-0833, 2021)."], "caution": "Some of these results are doubtful; see the notes after them.", "structure": {"cell": {"a": 4.43, "b": 3.615, "c": 5.129, "beta": 111.95}, "sites": [["Mg", "2e", 0.1653, 0.25, 0.2813], ["Si", "2e", 0.3749, 0.25, 0.8468]], "relaxed_in": "r²SCAN", "starting_structure": "a calculated one from the Open Quantum Materials Database"}, "values": {"sites": {"Mg": {"Vzz_1e21_V_per_m2": -1.1, "asymmetry": 0.12, "Vzz_axis": "towards a neighbouring Si", "isotope": "25Mg", "quadrupole_coupling_size_MHz": 5.28, "highest_NQR_line_MHz": 1.58}, "Si": {"Vzz_1e21_V_per_m2": -1.43, "asymmetry": 0.94}}}, "ground_state": {"method": "r²SCAN", "program": "dft", "energy_above_hull_meV_per_atom": 133, "magnetic_order": "none"}, "notes_on_the_results": {"notes": ["At Si, a coarser mesh of k-points may change the gradient by up to a quarter, or by 0.04 × 10²¹ V/m² where it is small.", "Where the asymmetry is near 1, Vzz's sign and axis say little.", "The remaining notes are on the crystal's structure and ground state.", "Another structure of this formula, one built by analogy with a form of SrSi, in space group Pnma, lies 17 meV per atom below the crystal."]}, "run_times": {"this_property": ["r²SCAN single point with electric field gradients, 2 runs (4 atoms): 9 s (5,280 k-points) and 23 s (13,056 k-points) on 16 vCPUs (AMD EPYC)."]}}